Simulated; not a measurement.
{"material": "perovskite BaTiO₃ with 1 In for Ti and 1 Ta for Ti in 8 formula units, in the lowest arrangement found, stress-free", "wanted": "its permittivity, soft modes and gap, as a capacitor's dielectric", "series": ["perovskite ATiO₃ with 1 In for Ti and 1 Ta for Ti in 8 formula units, in the lowest arrangement found, stress-free: A changes", "perovskite BaTiO₃ with 1 M for Ti and 1 Ta for Ti in 8 formula units, in the lowest arrangement found, stress-free: M changes", "perovskite BaTiO₃ with 1 In for Ti and 1 M for Ti in 8 formula units, in the lowest arrangement found, stress-free: M changes", "perovskite BaTiO₃ with 1 In for Ti in 8 formula units, made neutral, in the lowest arrangement found, stress-free: what makes it neutral changes", "perovskite BaMO₃ with 1 In for M and 1 Ta for M in 8 formula units, in the lowest arrangement found, stress-free: M changes"], "method": "Plane-wave PAW DFT in VASP 6.6.1 (a patched build, r10), at 0 K and without spin, in a neutral periodic cell, Ba₈Ti₆InTaO₂₄. It has a cutoff of 600 eV, mostly the GW potentials, a correction for Pulay stress, and 8 k-points, moved a quarter of a step off Γ. The learned potential PET-MAD relaxed all 3 distinct arrangements of the added and missing atoms. It then searched for distortions from 40 shaken starts, and PBEsol relaxed its lowest 3 minima and went on from the lowest. As the cell repeats, its added Ta and In atoms form endless rows of sites under 4 Å apart. Each functional relaxed the atoms and the lattice itself, and went on downhill wherever a vibration at Γ was unstable, alone or with a strain, whose stiffness was taken from the learned potential. So only distortions with this cell's period were tried. Force constants are by central differences: along all 117 directions in PBEsol, and along the soft and polar ones (12 in r²SCAN+rVV10 and 16 in the LDA) in the others, with PBEsol's between the rest. Optical permittivities and Born charges are by perturbation theory, which VASP doesn't have for meta-GGAs. So each permittivity that is labelled r²SCAN+rVV10 has that functional's structure and forces, but PBEsol's optical part and Born charges on that structure. For fields of 1 MV/cm, the atoms are relaxed at fixed strain under the field's forces on their zero-field Born charges, with the symmetry that the field leaves. Gaps are on a finer mesh through Γ. A hybrid's is for the r²SCAN+rVV10 structure, as PBEsol's gap there plus the hybrid's change from it on a coarse mesh. The dielectric-dependent hybrid is PBE0 with its share of exact exchange set to 1 over PBEsol's mean optical permittivity there.", "definitions": "Permittivities are relative and at fixed strain, for one domain with classical ions at 0 K, and have no part from moving walls, hopping defects or carriers. a, b and c are the conventional axes of the ideal perovskite structure, as this cell deforms them. Where it shears them, values along a, b and c are along the three perpendicular directions that lie nearest to them. A mean is a third of the trace. A numerical range is for every force constant being 0.1 eV/Å² stiffer or softer, and a permittivity is given as over a value where a direction that carries a dipole is too flat to resolve. The permittivity between two fields is the change in electric displacement over the change in field, each applied to the relaxed cell. An axis's soft mode is the lowest transverse vibration that gives at least a tenth of the ions' permittivity along it, or else the one that gives most. Where several give about a tenth, a slight change in the forces can change which that is. A negative frequency is an imaginary one. A polar distortion is one that allows a polarisation which the ions on their ideal sites wouldn't, and may be only a dopant's off-centring. Shifts are from the nearest ideal sites, less the anions' mean shift. Their polarisation has no part from the electrons, and includes that of the atoms that move around a dopant or vacancy, which isn't ferroelectricity. Space groups hold within 0.012 Å, and coordinations are Hoppe's effective ones. A cell's framework is the bonds of the cations on Ti's sites, up to 1.3 times each one's mean length. The cell counts as its phase while it keeps most of the ideal framework's bonds, gains few others, and keeps roughly its shape, so it may be tilted, distorted, or rebuilt around a dopant.", "known_errors": ["Against measurements, where the first method is judged by marks that were set beforehand. In these checks alone, a cell with any polar distortion counts as having a 1/ε of 0, since none of the measured crystals is ferroelectric.", "1/ε of titanates and KTaO₃ at room temperature, in r²SCAN+rVV10, PBEsol and the LDA: 5 values are off by a mean 46%, 61% and 32%, or with signs −43%, −61% and −12% (mark 20%). That misses. Scored again afterwards, with each polar cell's own permittivity: 5 values are off by a mean 36%, 42% and 32%, or with signs −33%, −41% and −12%.", "1/ε of rutile, titanates and BaZrO₃ under 50 K, in r²SCAN+rVV10, PBEsol and the LDA: 6 values are off by a mean 32%, 49% and 31%, or with signs −27%, −49% and −2.7% (mark 20%). That misses.", "1/ε between undoped oxides or their axes, in r²SCAN+rVV10, PBEsol and the LDA: 20 changes are off by 23%, 24% and 26% of their mean size (mark 50%); the sign is right in 20, 20 and 20 of 20 (mark 80%). That passes. Scored again afterwards, with each polar cell's own permittivity: 20 changes are off by 24%, 26% and 26% of their mean size; the sign is right in 20, 19 and 20 of 20.", "1/ε with doping or alloying, in rutile, perovskites and MgO, where Al in rutile has only a sign, in r²SCAN+rVV10, PBEsol and the LDA: 7 changes are off by 132%, 122% and 136% of their mean size (mark 50%); the sign is right in 8, 5 and 7 of 10 (mark 80%). That misses. Scored again afterwards, with each polar cell's own permittivity: 7 changes are off by 62%, 72% and 63% of their mean size; the sign is right in 8, 6 and 7 of 10.", "Whether a crystal, alloy or strained film is ferroelectric when cold, in r²SCAN+rVV10, PBEsol and the LDA: it's right in 17, 15 and 17 of 19 (mark 80%). That passes.", "SrTiO₃'s permittivity between ±1 MV/cm at room temperature, from a fit that is probably extrapolated, and which of two directions in rutile a field lowers more, in r²SCAN+rVV10, PBEsol and the LDA: 1 value is off by 39%, 54% and 17%, or with signs 39%, 54% and 17% (mark 30%); the sign is right in 1, 1 and 1 of 1 (mark 100%). That misses.", "Undoped oxides' soft modes at room temperature, in r²SCAN+rVV10, PBEsol and the LDA: 11 values are off by a mean 17%, 27% and 15%, or with signs −14%, −27% and −9% (mark 15%). That misses.", "Undoped oxides' lattice constants at room temperature, in r²SCAN+rVV10, PBEsol and the LDA: 12 values are off by a mean 0.2%, 0.3% and 1.2%, or with signs −0.2%, −0.3% and −1.2% (mark 0.5%). That passes.", "Undoped oxides' optical permittivity, which for the first method is PBEsol's on its structure, in r²SCAN+rVV10, PBEsol and the LDA: 7 values are off by a mean 15%, 16% and 15%, or with signs 15%, 16% and 15% (mark 10%). That misses.", "Undoped oxides' gaps, mostly optical ones, in HSE06, the dielectric-dependent hybrid, r²SCAN+rVV10, PBEsol and the LDA: 18 values are off by a mean 8%, 6%, 29%, 42% and 40%, or with signs −2.6%, 3.0%, −29%, −42% and −40% (mark 10%); 11 changes are off by 38%, 20%, 38%, 48% and 43% of their mean size (mark 50%); the sign is right in 10, 11, 10, 9 and 10 of 11 (mark 80%). That passes.", "A ferroelectric cell's permittivity is that of one frozen domain. So a dopant or strain that makes it more polar can lower it here, and yet raise it at room temperature, by bringing the Curie point nearer. No such permittivity has a check against measurements.", "A finer k-mesh moved a soft mode's force constant by up to 0.1 eV/Å² in rutile, anatase and SrTiO₃, which is about 3% of a permittivity of 100, and 30% of one of 1,000. Equivalent axes can differ by as much. Four cases were repeated whole on finer meshes, which moved their gaps by under 1%.", "In the first 63 repeats in Quantum ESPRESSO, with other potentials, PBEsol's 1/ε differed by a median 3%. Soft crystals differed more: KTaO₃'s permittivity was about 330 here and 2,500 there, and BaO's 109 and 75.", "A doped cell is one arrangement, and not an average over them. So the arrangement, and the cell's shape, can decide the sign of a change, and of a trend with the share.", "The learned potential slightly favours polar forms. Of the first 135 cells that were searched again from another seed, two ended lower, by 1 and 4 meV per formula unit. "], "doubts": ["Some of these results are doubtful; see the notes after them."], "static_permittivity_along_a_b_c": {"r²SCAN+rVV10": [61.2, 26.3, 61.2], "PBEsol": [65.7, 29.0, 65.7], "LDA": [75.2, 33.9, 75.2]}, "mean_static_permittivity": {"r²SCAN+rVV10": 49.6, "PBEsol": 53.5, "LDA": 61.4}, "principal_static_permittivities": {"r²SCAN+rVV10": [24.8, 57.6, 66.3], "PBEsol": [27.4, 62.1, 71.0], "LDA": [31.7, 71.9, 80.7]}, "optical_permittivity_along_a_b_c": {"PBEsol on the r²SCAN+rVV10 structure": [5.59, 5.35, 5.59], "PBEsol": [5.61, 5.38, 5.61], "LDA": [5.74, 5.53, 5.74]}, "along c (the most polarisable axis in PBEsol)": {"static_permittivity's_numerical_range": {"r²SCAN+rVV10": [59.3, 63.2], "PBEsol": [63.6, 68.1], "LDA": [72.6, 78.0]}, "permittivity_between_fields_of_±1_MV_per_cm": {"r²SCAN+rVV10": 120, "PBEsol": 125, "LDA": 176}, "polarisation_gained_in_each_field_uC_per_cm2": {"r²SCAN+rVV10": [16.6, 4.43], "PBEsol": [17.16, 4.76], "LDA": [25.78, 5.28]}, "energy_stored_in_each_field_J_per_cm3": {"r²SCAN+rVV10": [5.32, 2.08], "PBEsol": [5.85, 2.24], "LDA": [2.95, 2.47]}}, "soft_mode_along_a_b_c_per_cm": {"r²SCAN+rVV10": [108, 169, 108], "PBEsol": [105, 158, 105], "LDA": [133, 167, 133]}, "its_share_of_the_ions'_permittivity": {"r²SCAN+rVV10": [0.09, 0.27, 0.09], "PBEsol": [0.1, 0.28, 0.1], "LDA": [0.12, 0.26, 0.12]}, "the_cell's_lowest_and_highest_optical_vibration_per_cm": {"PBEsol": [90, 820]}, "gap_eV": {"r²SCAN+rVV10": 2.51, "PBEsol": 2.12, "LDA": 2.0, "HSE06": 3.64, "dielectric-dependent hybrid": 3.76}, "dielectric-dependent_hybrid's_share_of_exact_exchange": 0.181, "space_group": {"r²SCAN+rVV10": "Cm, with a polar distortion", "PBEsol": "Cm, with a polar distortion", "LDA": "Cm, with a polar distortion"}, "a_b_c_A": {"r²SCAN+rVV10": [4.024, 4.09, 4.024], "PBEsol": [4.013, 4.078, 4.013], "LDA": [3.977, 4.027, 3.977]}, "angles_deg": {"r²SCAN+rVV10": [89.8, 89.9, 89.8], "PBEsol": [89.8, 89.9, 89.8], "LDA": [89.9, 90.0, 89.9]}, "volume_per_formula_unit_A3": {"r²SCAN+rVV10": 66.24, "PBEsol": 65.66, "LDA": 63.7}, "mean_polar_shift_of_Ti_along_a_b_c_A": {"r²SCAN+rVV10": [-0.076, -0.158, -0.076], "PBEsol": [-0.075, -0.158, -0.075], "LDA": [-0.059, -0.134, -0.059]}, "polarisation_of_the_ions'_shifts_by_formal_charges_uC_per_cm2": {"r²SCAN+rVV10": 19.6, "PBEsol": 19.9, "LDA": 16.9}, "mean_angle_at_the_anions_that_join_octahedra_deg": {"r²SCAN+rVV10": 173.3, "PBEsol": 173.2, "LDA": 174.3}, "what_explains_them_in_r²SCAN+rVV10": {"by_element": {"Ba": {"mean_bond_A": 2.857, "shortest_bond_A": 2.773, "coordination": 11.9, "largest_shift_A": 0.14, "mean_PBEsol_born_charge_along_a_b_c_e": [2.78, 2.84, 2.78]}, "Ti": {"mean_bond_A": 1.938, "shortest_bond_A": 1.818, "coordination": 4.9, "largest_shift_A": 0.21, "mean_PBEsol_born_charge_along_a_b_c_e": [6.03, 5.5, 6.03]}, "Ta": {"mean_bond_A": 1.988, "shortest_bond_A": 1.937, "coordination": 5.9, "largest_shift_A": 0.06, "mean_PBEsol_born_charge_along_a_b_c_e": [7.88, 6.54, 7.88]}, "In": {"mean_bond_A": 2.139, "shortest_bond_A": 2.134, "coordination": 6.0, "largest_shift_A": 0.04, "mean_PBEsol_born_charge_along_a_b_c_e": [4.22, 4.09, 4.22]}, "O": {"largest_shift_A": 0.14, "mean_PBEsol_born_charge_along_a_b_c_e": [-2.94, -2.76, -2.94]}}, "framework's_bonds": {"ideal": 48, "lost": 0, "new": 0}, "valence_edge": {"over_the_mean_potential_at_the_oxygen_cores_eV": 122.2, "elements'_shares": {"O": 0.99}}, "conduction_edge": {"over_the_mean_potential_at_the_oxygen_cores_eV": 124.71, "elements'_shares": {"Ti": 0.77, "Ta": 0.14, "O": 0.07}}}, "changes": {"from": "perovskite BaTiO₃, stress-free", "1000 over the mean static permittivity": {"r²SCAN+rVV10": -0.3, "PBEsol": 0.8, "LDA": 5.1, "methods_agree_on_the_sign": "too close to tell"}, "the permittivity between fields of ±1 MV/cm along the most polarisable axis": {"r²SCAN+rVV10": 66.6, "PBEsol": 58.6, "LDA": -83.0, "methods_agree_on_the_sign": "no"}, "the gap, in eV": {"r²SCAN+rVV10": -0.24, "PBEsol": -0.2, "LDA": -0.13, "HSE06": -0.23, "dielectric-dependent hybrid": -0.12, "methods_agree_on_the_sign": "yes"}}, "r²SCAN+rVV10_structure": {"cell_A": [[8.049, 0.011, 0.004], [0.011, 8.18, 0.011], [0.004, 0.011, 8.049]], "fractional_positions": {"Ba": "0.9942 0.9919 0.0012; 0.9954 0.9916 0.4954; 0.9948 0.4995 0.0003; 0.9960 0.4988 0.4960; 0.5015 0.9917 0.0015; 0.5012 0.9919 0.4942; 0.5007 0.4998 0.0007; 0.5003 0.4995 0.4948", "Ti": "0.2390 0.2378 0.2476; 0.2398 0.7323 0.2498; 0.7395 0.2387 0.2395; 0.7476 0.2378 0.7390; 0.7425 0.7354 0.2425; 0.7498 0.7323 0.7398", "Ta": "0.2486 0.2501 0.7486", "In": "0.2502 0.7506 0.7502", "O": "0.2520 0.2528 0.0013; 0.0073 0.2543 0.2522; 0.2516 0.0159 0.2502; 0.2521 0.2528 0.5011; 0.0011 0.2528 0.7521; 0.2509 0.0134 0.7509; 0.2535 0.7552 0.0161; 0.0028 0.7515 0.2518; 0.2513 0.5053 0.2501; 0.2535 0.7548 0.4851; 0.9851 0.7548 0.7535; 0.2506 0.4896 0.7506; 0.7521 0.2545 0.0075; 0.5075 0.2545 0.2521; 0.7522 0.0118 0.2522; 0.7522 0.2543 0.5073; 0.5013 0.2528 0.7520; 0.7502 0.0159 0.7516; 0.7519 0.7517 0.0094; 0.5094 0.7517 0.2519; 0.7524 0.5076 0.2524; 0.7518 0.7515 0.5028; 0.5161 0.7552 0.7535; 0.7501 0.5053 0.7513"}}, "notes_on_the_results": {"doubts": ["In r²SCAN+rVV10, PBEsol and the LDA a field of 1 MV/cm seems to switch the cell to another polarisation or form, which may even lie slightly lower, so the permittivity between the fields includes that jump, and may not be reversible.", "In r²SCAN+rVV10, PBEsol and the LDA the cell is polar, so its permittivity may be a frozen ferroelectric's, and far from that at room temperature."]}, "run_times": ["a search with the learned potential PET-MAD (40 atoms): 182 s on 16 vCPUs (Intel Xeon).", "PBEsol relaxation in VASP, 4 runs (40 atoms): 423 to 755 s each on 32 vCPUs (AMD EPYC, Intel Xeon).", "PBEsol forces on displaced atoms in VASP, 8 runs (40 atoms): 1,430 to 2,526 s each on 32 vCPUs (AMD EPYC, Intel Xeon).", "r²SCAN+rVV10 relaxation in VASP (40 atoms): 3,765 s on 32 vCPUs (Intel Xeon).", "PBEsol permittivity and Born charges by perturbation theory in VASP, 2 runs (40 atoms): 3,352 to 3,964 s each on 32 vCPUs (AMD EPYC, Intel Xeon).", "r²SCAN+rVV10 forces on displaced atoms in VASP, 4 runs (40 atoms): 1,020 to 1,421 s each on 32 vCPUs (AMD EPYC, Intel Xeon).", "r²SCAN+rVV10 relaxation under constant forces in VASP, 7 runs (40 atoms): 965 to 3,006 s each on 32 vCPUs (AMD EPYC, Intel Xeon).", "r²SCAN+rVV10 levels on a fine mesh in VASP (40 atoms): 954 s on 32 vCPUs (AMD EPYC).", "PBEsol relaxation under constant forces in VASP, 3 runs (40 atoms): 315 to 1,216 s each on 32 vCPUs (AMD EPYC, Intel Xeon).", "PBEsol levels on a fine mesh in VASP, 2 runs (40 atoms): 868 to 1,126 s each on 32 vCPUs (AMD EPYC).", "LDA relaxation in VASP (40 atoms): 509 s on 32 vCPUs (Intel Xeon).", "LDA forces on displaced atoms in VASP, 4 runs (40 atoms): 366 to 3,055 s each on 32 vCPUs (Intel Xeon).", "LDA permittivity and Born charges by perturbation theory in VASP (40 atoms): 2,420 s on 32 vCPUs (AMD EPYC).", "LDA relaxation under constant forces in VASP, 3 runs (40 atoms): 363 to 1,306 s each on 32 vCPUs (AMD EPYC, Intel Xeon).", "LDA levels on a fine mesh in VASP (40 atoms): 792 s on 32 vCPUs (AMD EPYC).", "HSE06 single point in VASP (40 atoms): 3,394 s on 32 vCPUs (AMD EPYC).", "dielectric-dependent hybrid single point in VASP (40 atoms): 1,372 s on 32 vCPUs (AMD EPYC)."]}